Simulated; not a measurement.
{"formula": "As4S3", "space_group": "Pnma", "property": "the thermal expansion, the Grüneisen parameter, and the volume and bulk modulus when warm", "method": {"name": "quasi-harmonic phonons, starting from the crystal as relaxed in r²SCAN+rVV10", "program": "The DFT code; the learned potential PET-OMAD; the learned potential PET-MAD; the learned potential PET-OMat", "settings": {"functional": "r2SCAN", "axes": false}, "run_in": "r²SCAN+rVV10", "in_general": "Phonons at a few wavevectors are calculated with the crystal pulled and pushed, after relaxing it in the chosen functional. Grüneisen's relation gives the expansion, at the volume of 0 K. Further anharmonicity and magnetic disorder are left out. For 50 simple crystals at 300 K, PBEsol and r²SCAN were typically 5–10% off measurement, and one time in ten a quarter off (Adachi, 2009; Corruccini and Gniewek, 1961; others). The DFT code gives the forces and stresses. Our own scripts take the compliance and the phonons by finite differences, and sum over the modes. Learned potentials, on structures that they relaxed, usually guide the choice of wavevectors and swelling.", "caveats": ["Here the full approximation takes each frequency as a straight line in the strain. In our test on seven cubic crystals, a fifth to a third of its rise over the first-order value came from that simplification.", "Another known form has the same space group, so a measurement may be of that."]}, "caution": "Some of these results are doubtful; see the notes after them.", "values": {"mean_linear_thermal_expansion_at_300_K_by_r²SCAN+rVV10_in_10⁻⁶/K": null, "mean_linear_thermal_expansion_from_300_to_1000_K_by_r²SCAN+rVV10_in_10⁻⁶/K": null, "mean_Grüneisen_parameter_at_300_K_by_r²SCAN+rVV10": null, "thermal_pressure_coefficient_at_300_K_by_r²SCAN+rVV10_in_MPa/K": null, "Reuss_bulk_modulus_at_300_K_by_r²SCAN+rVV10_in_GPa": null, "heat_capacity_at_constant_pressure_at_300_K_by_r²SCAN+rVV10_in_J/(K·mol_of_atoms)": null, "volume_at_300_K_with_vibrations_by_r²SCAN+rVV10_in_Å³_per_atom": null, "mean_linear_thermal_expansion_at_300_K_in_the_full_quasi-harmonic_approximation_by_r²SCAN+rVV10_in_10⁻⁶/K": null, "share_of_the_positive_part_of_the_expansion_at_300_K_that_modes_with_a_negative_Grüneisen_parameter_cancel_by_r²SCAN+rVV10_in_%": null}, "structure": {"cell": {"a": 9.148, "b": 7.949, "c": 10.197}, "sites": [["As", "4c", 0.02, 0.25, 0.0722], ["As", "4c", 0.1577, 0.25, 0.5593], ["As", "8d", 0.1483, 0.5929, 0.7805], ["S", "4c", 0.3963, 0.25, 0.6149], ["S", "8d", 0.1655, 0.0375, 0.4134]], "relaxed_in": "r²SCAN+rVV10", "starting_structure": "a measured one from the Crystallography Open Database"}, "notes_on_the_results": {"notes": ["Thermal expansion, quasi-harmonic to first order, in the DFT code with r²SCAN+rVV10. The expansion isn't settled, since some modes change so steeply with strain that the approximation fails by 300 K, as it does near a soft mode or in a very anharmonic crystal. The mode most at fault lies at 21 cm⁻¹, with 76% of its kinetic energy on As, and has a Grüneisen parameter of 3.1. Taken at face value it gives a mean linear coefficient of 38.7 × 10⁻⁶/K. The numbers that follow may be far off, and aren't counted as results. The phonons are frozen waves at one special wavevector, in a supercell of 56 atoms, with the crystal pulled and pushed by up to 0.8%. The wavevectors were chosen by the learned potential PET-OMAD, which gives 69.4 × 10⁻⁶/K for the mean coefficient, on a structure that the potential relaxed and DFT didn't.", "At 300 K the mean linear coefficient is 38.7 × 10⁻⁶/K. The mean coefficient is 37.4 at 100 K, 38.4 at 200 K and 38.8 at 400 K. By 500 K its mean length has changed by over 1.7%, beyond which this first-order theory isn't trusted. At face value, and if the crystal stays solid, it gives 38.8 at 500 K, 38.8 at 700 K, 38.8 at 1000 K, 38.9 at 1300 K and an average of 38.8 from 300 to 1000 K, which isn't counted as a result. The modes and the stiffness are kept as at 0 K, so a real crystal's coefficient usually rises further when hot.", "At 300 K the coefficient is the mean Grüneisen parameter, 0.89, times the heat capacity, 1.42 J/(K cm³), over three times the bulk modulus, 10.9 GPa by Reuss's bound, all at the volume that zero-point motion gives at 0 K. The first two multiply to the thermal pressure coefficient, by which the pressure rises at fixed volume: 1.27 MPa/K. The full quasi-harmonic approximation, which lets the crystal soften as it swells, gives 72.8 × 10⁻⁶/K, which differs by over 15%, and so isn't counted as a result. In our test on alkali halides it was, in PBEsol, 30 to 60% above measurement, and in r²SCAN 10 to 25%, while the first-order value was within 10% in both. Here the full approximation takes each frequency as a straight line in the strain. In our test on seven cubic crystals, a fifth to a third of its rise over the first-order value came from that simplification.", "The lowest third of the modes, at 52 cm⁻¹ on average and with 69% of their kinetic energy on As, have a Grüneisen parameter of 2.42, and add 38.2 × 10⁻⁶/K to the mean coefficient. For the middle third (192 cm⁻¹, 68% on As) those are 0.01 and 0.2, and for the highest (342 cm⁻¹, 66% on S) 0.02 and 0.3. Each parameter may be off by 0.4 or more. Modes with a negative Grüneisen parameter cancel 2% of what the rest adds.", "Zero-point motion changes the static crystal's volume by +0.36%, and warming to 300 K by a further +3.20%, which makes 27.43 Å³ per atom. That takes the bulk modulus from the static crystal's 11.2 GPa to 8.5. The heat capacity at 300 K is 22.7 J/(K·mol of atoms) at constant volume, and 23.4 at constant pressure.", "The calculated modes' frequencies follow, in cm⁻¹ at the volume of 0 K, with each one's Grüneisen parameter under an even pressure in brackets. At q = (1/2, 1/2, 0): 4 × 21 (3.15), 4 × 33 (3.15), 4 × 37 (2.60), 4 × 46 (2.56), 4 × 51 (2.56), 4 × 55 (2.75), 4 × 122 (0.12), 4 × 174 (−0.04), 4 × 178 (0.01), 4 × 180 (−0.05), 4 × 186 (0.09), 4 × 200 (0.11), 4 × 205 (0.13), 4 × 218 (−0.15), 4 × 272 (0.11), 4 × 324 (0.00), 4 × 329 (0.04), 4 × 354 (−0.05), 4 × 366 (0.01), 4 × 374 (0.00), 4 × 376 (0.04). Here q is in the reciprocal axes of the conventional cell.", "In DFT the crystal is stable at the wavevectors that were calculated, near the volume that zero-point motion gives it, and hasn't been tested elsewhere. It is stable throughout the zone in the learned potential PET-OMAD, on a structure that the potential relaxed and DFT didn't. Left out are defects, melting and other changes of phase, and any anharmonicity beyond the modes' shift with strain. With no bonded network the motions are very anharmonic, so the coefficients may be far off, above all along an axis."], "on_the_method": {"caveats": ["The full quasi-harmonic approximation, which lets the crystal soften as it swells and here, as a simplification, takes each frequency as a straight line in the strain, gives 72.8 × 10⁻⁶/K, which differs by over 15%, and so isn't counted as a result. In our test on alkali halides it was, in PBEsol, 30 to 60% above measurement, and in r²SCAN 10 to 25%, while the first-order value was within 10% in both."]}}, "run_times": {"this_calculation": ["The learned potential PET-OMAD, relaxation, and quasi-harmonic phonons in supercells (28-atom unit cell): 2.6 min on 4 vCPUs (AMD EPYC).", "The learned potential PET-MAD, relaxation, and quasi-harmonic phonons in supercells (28-atom unit cell): 2.9 min on 4 vCPUs (AMD EPYC).", "The learned potential PET-OMat, relaxation (28 atoms): 14 s on 4 vCPUs (AMD EPYC).", "r²SCAN+rVV10 single point, 56 runs: from 7 s (28 atoms, 36 k-points) to 1.8 min (56 atoms, 16 k-points) on 16 vCPUs, summing to 24 min.", "Together these used 6.8 vCPU-hours."]}}